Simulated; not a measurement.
{"stack": "SiO₂ on Si(111) (model 2)", "model": "The clean cell has 271 atoms and is 11.5 × 13.3 Å in the plane. It repeats 19 Å of Si and 11 Å of amorphous SiO₂, with no vacuum. In the plane the Si has r²SCAN's lattice constant (a = 5.444 Å). The film is one small, fully bonded network of about 2.3 g/cm³, which stands in for the glass. The channel's atoms with one, two and three bonds to O number 7, 0 and 4 at interface 1, and 10, 0 and 1 at interface 2. The cell is one of 48 networks that were annealed by switching bonds under a model of springs, with four H atoms on chosen sorts of site. The learned potential PET-MAD relaxed the lowest, and r²SCAN chose among eight for a low energy, a clean gap, a small field in the channel and a usual density. The cell was aged until 47 anneals and pushes with PET-MAD proposed nothing that r²SCAN put 0.01 eV lower. r²SCAN then relaxed its atoms and its period. A real interface has many local structures, and this is only one.", "method": "Plane-wave PAW DFT, with waves that fade out about a cutoff of 510 eV and end at 561, the one k-point (¼, ¼, ¼) and 0.01 eV of Gaussian smearing. The meta-GGA r²SCAN and the screened hybrid HSE06 each relaxed all the atoms, at a fixed lattice. A layer's band edges are calculated apart, in the same functional on a k-mesh, and lined up by the potential at its inner atoms. They are the bulk material's, and lack a thin layer's confinement, though a monolayer's are those of the lone sheet. A crystal's have r²SCAN's shift from spin–orbit coupling, which nothing else has, and a glass's lie in the tails of its bands. The edges of Si are its own crystal's, unstrained, over the whole zone and with r²SCAN's shift from spin–orbit coupling. The edges of amorphous SiO₂ are the mean highest filled and lowest empty levels of 6 bulk cells of about 110 atoms, less any on an atom that lacks a bond. They lie in its bands' tails, lack spin–orbit coupling, and in HSE06 scatter by 0.03 and 0.02 eV. Learned potentials quenched those cells, which were picked from more for a low energy and a wide gap, and DFT relaxed them.", "known_errors": "Against 36 measured valence offsets at insulators, HSE06 was 0.73 eV off on average (36% of their size), mostly too low. That missed our marks, but beat predicting no change between like cases. Against 21 measured barriers for electrons, counted from either edge of the channel, HSE06 was 0.62 eV off on average (19% of their size). That missed our marks, but beat predicting no change between like cases. Laboratories differ by over 1 eV on several of these pairs, and many samples have an interlayer that these stacks lack. This stack's HSE06 barrier for holes from Si into amorphous SiO₂, as a mean over its interfaces, is 0.78 eV (17%) under the median of 4 laboratories' measurements. This stack's HSE06 barrier for electrons from the valence edge of Si into amorphous SiO₂, as a mean over its interfaces, is 0.46 eV (11%) under the median of 2 laboratories' measurements. So small an interface with a glass has a dipole of its own: over the unstrained models of SiO₂ on Si(001), HSE06's barrier for holes runs from 3.4 to 4.1 eV, a range of 18%. G₀W₀'s edges aren't shown to be better than the hybrids'. It has no vertex terms or vibrations, its gap of Si is 1.41 eV, or 26% over the 1.12 measured at room temperature, and a start from r²SCAN made seven crystals' gaps 6 to 15% narrower.", "band_offsets": [{"at": "interface 1, Si(111) under SiO₂", "from": "Si", "into": "amorphous SiO₂", "barrier for holes, eV": {"HSE06": 3.8, "HISS": 4.29, "TASK": 3.57, "r²SCAN": 3.22}, "barrier for electrons, eV": {"HSE06": 2.55, "HISS": 2.84, "TASK": 3.92, "r²SCAN": 2.38}}, {"at": "interface 2, Si(111) under SiO₂", "from": "Si", "into": "amorphous SiO₂", "barrier for holes, eV": {"HSE06": 3.59, "HISS": 4.1, "TASK": 3.38, "r²SCAN": 3.01}, "barrier for electrons, eV": {"HSE06": 2.75, "HISS": 3.04, "TASK": 4.11, "r²SCAN": 2.6}}], "layers": [{"material": "Si", "heights_angstrom": [0.0, 18.9], "bulk_gap_eV": {"HSE06": 1.13, "HISS": 1.41, "TASK": 1.0, "r²SCAN": 0.76}, "the edges' shifts by G₀W₀ from HSE06, in the bulk crystal, eV": {"valence": -0.55, "conduction": -0.27}, "HSE06's slope of an electron's energy along z, eV/nm, by a fit that is drawn towards zero where the sites scatter": 0.0}, {"material": "amorphous SiO₂", "heights_angstrom": [18.9, 30.2], "bulk_gap_eV": {"HSE06": 7.47, "HISS": 8.54, "TASK": 8.5, "r²SCAN": 6.36}, "HSE06's slope of an electron's energy along z, eV/nm, by a fit that is drawn towards zero where the sites scatter": 0.18}], "this_cell's_own_gap_at_its_k_point_eV": {"HSE06": 1.56, "HISS": 1.85, "TASK": 1.45, "r²SCAN": 1.17}, "structure_in_HSE06": {"lattice_angstrom": [[11.549, 0.0, 0.0], [0.0, 13.336, 0.0], [0.604, -0.086, 30.176]], "symbols": ["Si", "Si", "Si", "Si", "Si", "Si", "Si", "Si", "Si", "Si", "Si", "Si", "Si", "Si", "Si", "Si", "Si", "Si", "Si", "Si", "Si", "Si", "Si", "Si", "Si", "Si", "Si", "Si", "Si", "Si", "Si", "Si", "Si", "Si", "Si", "Si", "Si", "Si", "Si", "Si", "Si", "Si", "Si", "Si", "Si", "Si", "Si", "Si", "Si", "Si", "Si", "Si", "Si", "Si", "Si", "Si", "Si", "Si", "Si", "Si", "Si", "Si", "Si", "Si", "Si", "Si", "Si", "Si", "Si", "Si", "Si", "Si", "Si", "Si", "Si", "Si", "Si", "Si", "Si", "Si", "Si", "Si", "Si", "Si", "Si", "Si", "Si", "Si", "Si", "Si", "Si", "Si", "Si", "Si", "Si", "Si", "Si", "Si", "Si", "Si", "Si", "Si", "Si", "Si", "Si", "Si", "Si", "Si", "Si", "Si", "Si", "Si", "Si", "Si", "Si", "Si", "Si", "Si", "Si", "Si", "Si", "Si", "Si", "Si", "Si", "Si", "Si", "Si", "Si", "Si", "Si", "Si", "Si", "Si", "Si", "Si", "Si", "Si", "Si", "Si", "Si", "Si", "Si", "Si", "H", "H", "Si", "H", "O", "H", "Si", "Si", "Si", "Si", "Si", "Si", "Si", "Si", "Si", "Si", "Si", "Si", "Si", "Si", "Si", "Si", "Si", "Si", "Si", "Si", "Si", "Si", "Si", "Si", "Si", "Si", "Si", "Si", "Si", "Si", "Si", "Si", "Si", "Si", "Si", "Si", "Si", "Si", "O", "O", "O", "O", "O", "O", "O", "O", "O", "O", "O", "O", "O", "O", "O", "O", "O", "O", "O", "O", "O", "O", "O", "O", "O", "O", "O", "O", "O", "O", "O", "O", "O", "O", "O", "O", "O", "O", "O", "O", "O", "O", "O", "O", "O", "O", "O", "O", "O", "O", "O", "O", "O", "O", "O", "O", "O", "O", "O", "O", "O", "O", "O", "O", "O", "O", "O", "O", "O", "O", "O", "O", "O", "O", "O", "O", "O", "O", "O", "O", "O", "O", "O"], "positions_angstrom": [[4.11, 13.33, 0.76], [2.17, 3.25, 0.81], [0.19, 6.86, 0.91], [0.04, 0.01, 0.87], [6.02, 3.3, 1.0], [9.83, 3.32, 0.94], [7.86, 6.61, 1.03], [7.83, 0.01, 1.16], [2.0, 9.97, 0.99], [5.97, 9.89, 0.86], [4.01, 6.66, 0.85], [9.94, 9.93, 1.08], [0.21, 2.22, 1.66], [7.92, 2.24, 1.86], [2.07, 5.53, 1.54], [5.91, 5.53, 1.72], [4.0, 8.87, 1.65], [4.07, 2.18, 1.68], [2.09, 12.26, 1.49], [0.22, 8.89, 2.08], [9.86, 5.57, 1.65], [5.91, 12.13, 1.7], [9.78, 12.18, 1.78], [7.92, 8.86, 1.71], [0.2, 2.2, 4.03], [7.89, 2.22, 4.17], [2.09, 5.52, 3.95], [5.93, 5.54, 4.06], [4.02, 8.88, 4.02], [4.04, 2.18, 4.04], [2.1, 12.23, 3.92], [0.2, 8.87, 4.35], [9.83, 5.55, 4.03], [5.92, 12.17, 4.06], [9.8, 12.2, 4.11], [7.89, 8.88, 4.07], [2.11, 1.08, 4.82], [5.95, 1.07, 4.84], [4.01, 4.42, 4.81], [2.15, 7.71, 4.87], [0.21, 11.15, 4.88], [0.19, 4.42, 4.82], [9.83, 1.09, 4.86], [5.95, 7.77, 4.83], [9.78, 7.74, 4.91], [7.86, 11.09, 4.86], [7.88, 4.47, 4.85], [3.98, 11.1, 4.81], [2.11, 1.07, 7.19], [5.95, 1.07, 7.2], [4.02, 4.42, 7.18], [2.14, 7.73, 7.21], [0.2, 11.12, 7.22], [0.2, 4.42, 7.18], [9.82, 1.09, 7.21], [5.95, 7.77, 7.19], [9.79, 7.74, 7.25], [7.88, 11.09, 7.2], [7.88, 4.45, 7.2], [4.01, 11.1, 7.17], [4.03, 13.3, 8.0], [2.11, 3.29, 7.97], [0.19, 6.64, 7.97], [0.19, -0.01, 8.02], [5.95, 3.31, 7.95], [9.81, 3.31, 7.97], [7.85, 6.65, 8.02], [7.88, 13.31, 7.98], [2.11, 9.97, 7.97], [5.94, 9.99, 7.97], [4.05, 6.63, 8.0], [9.81, 9.99, 7.97], [4.04, 13.3, 10.37], [2.12, 3.28, 10.33], [11.74, 6.64, 10.32], [11.73, -0.02, 10.37], [5.96, 3.3, 10.31], [9.81, 3.3, 10.32], [7.86, 6.65, 10.36], [7.88, 13.3, 10.34], [2.12, 9.99, 10.31], [5.96, 9.99, 10.32], [4.03, 6.65, 10.34], [9.82, 9.99, 10.32], [11.73, 2.19, 11.13], [7.89, 2.19, 11.11], [2.11, 5.5, 11.09], [5.93, 5.52, 11.12], [4.04, 8.89, 11.1], [4.05, 2.2, 11.14], [2.11, 12.2, 11.13], [11.74, 8.87, 11.08], [9.8, 5.53, 11.08], [5.97, 12.19, 11.17], [9.8, 12.2, 11.13], [7.89, 8.89, 11.11], [11.73, 2.18, 13.48], [7.9, 2.18, 13.47], [2.11, 5.49, 13.44], [5.91, 5.52, 13.46], [4.04, 8.93, 13.45], [4.08, 2.19, 13.51], [2.11, 12.2, 13.49], [11.76, 8.87, 13.42], [9.8, 5.53, 13.41], [5.98, 12.18, 13.55], [9.79, 12.2, 13.49], [7.9, 8.88, 13.46], [2.13, 1.1, 14.24], [6.0, 1.06, 14.32], [4.0, 4.41, 14.34], [2.15, 7.73, 14.14], [11.71, 11.09, 14.24], [11.7, 4.41, 14.2], [9.81, 1.08, 14.32], [5.95, 7.76, 14.16], [9.84, 7.75, 14.17], [7.91, 11.06, 14.37], [7.86, 4.43, 14.16], [4.01, 11.13, 14.36], [2.15, 1.11, 16.59], [6.07, 1.06, 16.7], [3.98, 4.38, 16.74], [2.2, 7.7, 16.45], [11.7, 11.08, 16.59], [11.66, 4.4, 16.54], [9.8, 1.08, 16.7], [5.96, 7.79, 16.48], [9.92, 7.72, 16.5], [7.96, 11.0, 16.76], [7.81, 4.46, 16.48], [3.99, 11.18, 16.76], [4.08, 0.16, 17.54], [1.96, 3.29, 17.43], [11.85, 6.6, 17.26], [11.79, -0.01, 17.36], [5.97, 3.31, 17.39], [9.67, 3.38, 17.35], [7.92, 6.7, 17.17], [7.96, 13.2, 17.59], [2.04, 9.89, 17.25], [5.92, 9.97, 17.35], [4.12, 6.66, 17.39], [9.91, 9.83, 17.51], [6.09, 3.37, 18.87], [6.13, 3.26, -0.48], [2.43, 10.14, 20.14], [1.94, 9.63, 21.41], [10.39, 3.12, 29.48], [9.85, 3.78, 29.02], [0.55, 6.66, 19.58], [7.61, 7.6, 20.13], [7.58, 6.46, 22.85], [3.5, 6.7, 20.45], [5.96, 12.22, 21.41], [7.71, 6.69, -1.28], [1.02, 10.55, 26.57], [3.69, 1.38, 25.76], [4.82, 7.9, 23.11], [5.9, 10.59, 23.87], [3.91, 7.54, 26.03], [10.17, 9.11, 19.8], [8.38, 12.56, 28.38], [0.67, 5.64, 23.93], [2.83, 4.52, 22.19], [10.45, 3.39, 24.65], [9.52, 2.82, 20.36], [1.59, 5.81, 26.7], [4.88, 2.53, 23.05], [7.87, 9.6, 28.36], [5.58, 9.77, 19.64], [7.93, 3.45, 22.99], [0.83, 3.65, 20.39], [1.19, 12.98, 20.32], [3.82, 0.69, 20.72], [8.26, -0.06, 19.98], [11.33, 13.15, 27.94], [4.16, 10.54, 26.41], [10.69, 11.58, 24.61], [9.89, 7.41, 24.56], [8.45, 9.98, 25.42], [3.41, 3.65, 27.97], [0.79, 8.96, 29.04], [10.17, 5.46, 26.82], [5.32, 5.89, 28.14], [10.44, 11.59, 21.52], [5.34, 12.84, 27.81], [0.62, 0.94, 25.43], [10.99, 7.74, 20.06], [10.23, 11.3, 23.08], [11.04, 4.56, 23.66], [11.03, 9.69, 29.67], [6.89, 6.1, 28.31], [11.86, 5.19, 20.24], [9.13, 12.12, 20.72], [11.66, 12.64, 21.46], [6.25, 11.87, 22.95], [4.25, 6.82, 19.03], [2.42, 7.19, 26.53], [9.44, 6.4, 25.73], [1.98, 7.16, 20.19], [6.23, 7.16, 23.35], [1.7, 9.52, 18.83], [9.04, 2.87, 24.03], [0.79, 7.39, 29.53], [6.49, 2.71, 23.05], [2.14, 11.73, 19.98], [8.69, 8.78, 20.36], [1.45, 5.13, 25.25], [4.74, 11.34, 27.68], [2.94, 2.94, 29.35], [4.41, 12.65, 21.33], [7.32, 9.96, 24.28], [9.4, 3.62, 18.97], [1.81, 3.42, 21.65], [7.6, 6.46, 21.25], [11.58, 2.25, 24.71], [8.26, 0.1, 29.72], [4.59, 6.65, 29.37], [4.09, 7.48, 21.74], [2.17, 9.65, 29.58], [9.3, 11.37, 25.45], [4.39, 8.96, 26.61], [10.23, 3.98, 26.16], [4.5, 1.7, 24.39], [8.92, 7.23, 23.3], [9.73, 13.09, 27.69], [2.35, 4.84, 27.71], [4.61, 0.39, 26.65], [6.19, 8.37, 20.17], [2.24, 0.81, 25.28], [6.89, 0.08, 20.86], [4.95, 0.03, 29.29], [4.17, 0.66, 19.13], [2.58, 10.79, 26.24], [7.6, 9.74, 26.77], [4.98, 11.05, 25.11], [2.21, 0.77, 20.86], [1.87, 5.67, 22.85], [4.0, 3.91, 23.14], [9.6, 8.88, 25.14], [3.55, 5.14, 20.88], [11.81, 0.04, 29.46], [12.02, 11.78, 27.45], [11.9, 0.06, 19.0], [4.46, 1.86, 21.63], [11.62, 6.06, 27.19], [9.35, 5.53, 28.2], [8.64, 8.16, 28.49], [1.63, 3.23, 19.05], [0.76, 9.2, 27.45], [5.07, 9.49, 23.02], [6.29, 10.97, 20.45], [8.57, 3.44, 21.51], [7.62, 4.97, 23.43], [11.36, 13.04, 24.78], [7.9, 6.78, 18.8], [4.88, 4.32, 28.17], [3.93, 7.54, 24.42], [6.6, 9.57, 29.37], [11.88, 1.02, 27.02], [8.63, 10.99, 28.74], [9.08, 1.3, 20.14], [4.0, 9.82, 19.98], [10.86, 10.23, 20.76], [3.44, 2.67, 26.7], [11.08, 2.76, 20.74], [6.96, 12.79, 27.6], [4.91, 6.45, 26.68], [11.8, 10.52, 25.15], [11.44, 7.07, 24.14]]}, "run_times": ["r²SCAN relaxation (271 atoms): 91 s on 16 vCPUs (AMD EPYC).", "r²SCAN single point with a search for lower states in the DFT code (271 atoms): 135 s on 16 vCPUs (AMD EPYC).", "HSE06 relaxation (271 atoms): 445 s on 16 vCPUs (AMD EPYC).", "HSE06 single point with a search for lower states in the DFT code (271 atoms): 38 s on one H100.", "HISS single point with a search for lower states in the DFT code (271 atoms): 48 s on one H200.", "TASK single point with a search for lower states in the DFT code (271 atoms): 114 s on 16 vCPUs (AMD EPYC)."]}